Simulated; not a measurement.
{"formula": "Zr3Ni3As4", "space_group": "I-43d", "property": "band gap under pressure", "method": {"name": "r²SCAN, from cells of slightly less and more volume with the shape and atoms relaxed, at 0 K", "program": "dft", "known_error": "In our tests of r²SCAN on nine mostly stiff crystals without moments, the gap's dE/d ln V was on average 1.0 eV from the measured one and its dE/dP 7 meV per GPa, though a soft crystal's error per GPa can be many times that."}, "caution": "Some of these results are doubtful; see the notes after them.", "values": {"gap_slope_with_pressure_meV_per_GPa": 5.3, "gap_slope_with_log_volume_eV": -0.8, "least_direct_gap_slope_with_log_volume_eV": -1.6, "hydrostatic_bulk_modulus_GPa": 150}, "structure": {"cell": {"a": 8.632}, "sites": [["Zr", "12a", 0.375, 0, 0.25], ["Ni", "12b", 0.875, 0, 0.25], ["As", "16c", 0.0799, 0.0799, 0.0799]], "relaxed_in": "r²SCAN", "starting_structure": "a calculated one from the Open Quantum Materials Database"}, "ground_state": {"method": "r²SCAN", "program": "dft", "energy_above_hull_meV_per_atom": 14, "band_gap_eV": 0.9, "magnetic_order": "none"}, "notes_on_the_results": {"notes": ["With 2% less and more volume (steps of 0.02 in ln V), and the shape and atoms relaxed, the pressure changes by +3.13 and −2.86 GPa, which is a bulk modulus of 150 GPa.", "The r²SCAN gap changes by +15 meV when squeezed and by −17 meV when stretched, so dE/d ln V is −0.80 eV and dE/dP is 5.3 meV per GPa.", "The least direct gap changes by +31 meV when squeezed and by −33 meV when stretched, so its dE/d ln V is −1.60 eV and its dE/dP is 10.7 meV per GPa.", "A slope of under 1 eV in the volume is within the method's error, so even its sign is unsure.", "The remaining notes are on the crystal's structure and ground state.", "At its size, the gap in r²SCAN is typically 20 to 40% too narrow, by our tests, and can be under half the real one."]}, "run_times": {"this_property": ["r²SCAN relaxation in a fixed cell, 3 runs (20 atoms, 5×5×5 k-mesh): from 8 s (1 step) to 12 s (3 steps) on 16 vCPUs (AMD EPYC), summing to 29 s.", "r²SCAN single point with band energies, 6 runs (20 atoms, bands at 11 k-points): from 18 s (4×4×4 k-mesh) to 24 s (5×5×5 k-mesh) on 4 vCPUs (AMD EPYC), summing to 2.0 min.", "Together these used 16 vCPU-minutes."]}}